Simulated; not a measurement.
{"formula": "ScZr2Ru3", "space_group": "P4/mmm", "property": "relaxed structure and formation energy", "method": {"name": "r²SCAN", "program": "dft", "known_error": "On alloys and other crystals with few anions or none in our tests, it missed measured formation enthalpies by 0.05 eV per atom and volumes by 1.5% on average. Its competing phases and elements may have used any of our builds. Put on one zero, their energies agreed within 0.13 meV per atom in nine of ten, but about one magnetic run in fifty ended in another state."}, "notes": ["A learned potential took the relaxation's first steps, and DFT finished it. No distortion of lower symmetry was looked for, except any that an order of spins or orbitals brings, so the crystal may be unstable against one.", "The hull is built from a list of measured and predicted phases of these elements, in the same method. Most of those were relaxed by a learned potential and then loosely by DFT, which in a few left the potential's cell as it was.", "In our tests the cohesive energies of 22 transition metals missed by 0.4 eV per atom on average, and a compound carries its elements' errors in proportion.", "The states at the Fermi level are averaged over about 0.1 eV.", "A label such as Ru1 counts that element's sites, in the structure's order.", "The formation energy is relative to hcp Sc (ferromagnetic in r²SCAN, unlike the real metal; the moments lower that metal by about 40 meV per Sc atom), ω-Zr (lower in r²SCAN than its usual form) and hcp Ru."], "structure": {"cell": {"a": 3.242, "c": 9.71}, "sites": [["Sc", "1a", 0, 0, 0], ["Zr", "2g", 0, 0, 0.3295], ["Ru", "1d", 0.5, 0.5, 0.5], ["Ru", "2h", 0.5, 0.5, 0.169]], "relaxed_in": "r²SCAN", "before_relaxation": {"source": "a calculated one from the Open Quantum Materials Database", "space_group": "P4/mmm", "cell": {"a": 3.256, "c": 9.747}, "sites": [["Sc", "1a", 0, 0, 0], ["Zr", "2g", 0, 0, 0.3295], ["Ru", "1d", 0.5, 0.5, 0.5], ["Ru", "2h", 0.5, 0.5, 0.168]]}}, "values": {"formation_energy_eV_per_atom": -0.722, "energy_above_hull_meV_per_atom": 8, "cohesive_energy_eV_per_atom": 6.44, "band_gap_eV": 0.0, "states_at_fermi_level_per_eV_per_atom": 0.3, "unenhanced_sommerfeld_coefficient_mJ_per_K2_per_mol_of_atoms": 0.71, "density_g_per_cm3": 8.63, "volume_Å3_per_atom": 17.01, "magnetic_order": "none", "dimensions_of_bonding": 3, "is_polar": false, "nearest_neighbours_Å": {"Zr–Ru": 2.77, "Sc–Ru": 2.82}, "neighbours": {"Sc": "8 Ru at 2.82 Å, 2 Zr at 3.20 Å and 4 Sc at 3.24 Å", "Zr": "8 Ru (4 at 2.77 and 4 at 2.83 Å), 1 Sc at 3.20 Å and 5 Zr (4 at 3.24 and 1 at 3.31 Å)", "Ru1": "8 Zr at 2.83 Å and 6 Ru (2 at 3.21 and 4 at 3.24 Å)", "Ru2": "4 Zr at 2.77 Å, 4 Sc at 2.82 Å and 6 Ru (1 at 3.21, 4 at 3.24 and 1 at 3.28 Å)"}, "lowest_mixture_of_other_formulas": [{"formula": "ScZr3Ru4", "space_group": "R-3m", "share_of_atoms": 0.667, "formation_energy_eV_per_atom": -0.736, "structure_is_by_analogy": true}, {"formula": "ScZrRu2", "space_group": "Fm-3m", "share_of_atoms": 0.333, "formation_energy_eV_per_atom": -0.706, "structure_is_from": "the Materials Project"}], "energy_above_that_mixture_meV_per_atom": 4}, "notes_on_the_results": {"notes": ["The crystal lies 8 meV per atom above another structure of this formula, one from Alexandria in space group P-3m1. That structure has a formation energy of −0.730 eV per atom and 16.9 Å³ per atom, and is listed with 12 atoms in its primitive cell. On its own mesh of k-points, that structure's gap is zero in r²SCAN.", "No lower state came from starting with parallel spins."]}, "run_times": {"relaxation_and_ground_state": ["The learned potential PET-MAD, first guess at the structure, which DFT may not use (6 atoms): 10 s on 4 vCPUs (AMD EPYC).", "r²SCAN single point, 5 runs (6 atoms): from 7 s (324 k-points, light settings) to 12 s (864 k-points) on 4 vCPUs (AMD EPYC), summing to 47 s.", "r²SCAN relaxation (6 atoms, 384 k-points, 5 steps): 13 s on 4 vCPUs (AMD EPYC).", "r²SCAN single point with band energies (6 atoms, 432 k-points, bands at 205 k-points): 15 s on 4 vCPUs (AMD EPYC).", "Together these used 5.7 vCPU-minutes."]}}